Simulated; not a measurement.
{"formula": "Y3Ga5ZrO14", "space_group": "P321", "property": "electric field gradients and quadrupole couplings", "method": {"name": "r²SCAN", "program": "dft", "known_error": "In our tests on 74 crystals, 83 quadrupole couplings of various elements lay typically 10% from the measured ones, and within 25% four times in five, though small ones can be far off."}, "notes": ["The gradients are for atoms at rest. Vzz is the tensor's principal value of largest size. A coupling is the size of eQVzz/h, for the isotope's tabulated quadrupole moment Q (Stone, IAEA, INDC(NDS)-0833, 2021). A site's number counts its element's sites in the structure's order.", "The remaining notes are on the crystal's structure and ground state.", "The gap in r²SCAN is typically 20 to 30% too narrow, by our tests."], "caution": "Some of these results are doubtful; see the notes after them.", "structure": {"cell": {"a": 8.015, "c": 5.097}, "sites": [["Y", "3e", 0.4256, 0, 0], ["Ga", "2d", "1/3", "2/3", 0.4641], ["Ga", "3f", 0.7533, 0, 0.5], ["Zr", "1a", 0, 0, 0], ["O", "2d", "1/3", "2/3", 0.8182], ["O", "6g", 0.072, 0.2333, 0.7507], ["O", "6g", 0.1338, 0.6718, 0.2873]], "relaxed_in": "r²SCAN", "starting_structure": "a guess, made by putting other elements into another crystal's structure, and relaxing or resizing it with learned potentials"}, "values": {"sites": {"Y": {"Vzz_1e21_V_per_m2": 6.9, "asymmetry": 0.86}, "Ga1": {"Vzz_1e21_V_per_m2": -7.55, "asymmetry": 0.0, "Vzz_axis": "along c (towards a neighbouring O)", "isotope": "69Ga", "quadrupole_coupling_size_MHz": 31.2, "highest_NQR_line_MHz": 15.6}, "Ga2": {"Vzz_1e21_V_per_m2": -5.06, "asymmetry": 0.08, "Vzz_axis": "at 29° to its shortest bond (to O)", "isotope": "69Ga", "quadrupole_coupling_size_MHz": 20.9, "highest_NQR_line_MHz": 10.5}, "Zr": {"Vzz_1e21_V_per_m2": -7.29, "asymmetry": 0.0, "isotope": "91Zr", "quadrupole_coupling_size_MHz": 31.0, "highest_NQR_line_MHz": 9.31}, "O1": {"Vzz_1e21_V_per_m2": 6.05, "asymmetry": 0.0, "isotope": "17O", "quadrupole_coupling_size_MHz": 3.74, "highest_NQR_line_MHz": 1.12}, "O2": {"Vzz_1e21_V_per_m2": 5.68, "asymmetry": 0.38, "isotope": "17O", "quadrupole_coupling_size_MHz": 3.52, "highest_NQR_line_MHz": 1.03}, "O3": {"Vzz_1e21_V_per_m2": -4.64, "asymmetry": 0.6, "isotope": "17O", "quadrupole_coupling_size_MHz": 2.88, "highest_NQR_line_MHz": 0.813}}}, "ground_state": {"method": "r²SCAN", "program": "dft", "energy_above_hull_meV_per_atom": 80, "magnetic_order": "none"}, "notes_on_the_results": {"notes": ["By Löwdin's projections, Ga1's p orbital along the axis of Vzz holds 0.47 electrons, and the two across it 0.43 each on average; Ga2's p orbital along the axis of Vzz holds 0.46 electrons, and the two across it 0.43 each on average. These counts move charge from anions to cations, so they compare only between sites with like neighbours, and to about 0.03 electron. In our tests an imbalance of under 0.2 electron followed the gradient poorly.", "Where the asymmetry is near 1, Vzz's sign and axis say little."]}, "run_times": {"this_property": ["r²SCAN single point with electric field gradients (23 atoms, 180 k-points): 28 s on 4 vCPUs (AMD EPYC).", "r²SCAN single point (23 atoms, 180 k-points): 41 s on 4 vCPUs (AMD EPYC).", "Together these used 4.6 vCPU-minutes."]}}